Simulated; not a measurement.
{"formula": "CaAg(CO3)2", "space_group": "C2/c", "property": "infrared spectrum", "method": {"name": "r²SCAN, from the harmonic vibrations at Γ and the Born charges, with those charges from Berry phases, and with the electronic permittivity in HSE06", "program": "dft", "known_error": "In our tests of r²SCAN on 200 measured infrared and Raman lines of 41 crystals, half of the frequencies were within 1.6% and nine in ten within 7%, soft ones worst, but no intensity was compared with a measurement; none of those tests was on a magnet."}, "notes": ["In our tests HSE06's electronic permittivity was 5% below the measured one in MnO, and 7 to 25% below PBEsol+U's in four oxides.", "By symmetry, the optical modes are 14Ag + 16Bg, seen in Raman spectra alone; and 13Au + 14Bu, seen in infrared spectra alone.", "Only a few kinds of bond are examined in naming a mode's motion, so it may also stretch others.", "The lines are at their harmonic, transverse frequencies, and a negative one is imaginary. Stability away from Γ wasn't calculated. Intensities are areas, averaged over directions and for a mole of the formula as it's written. A relative one has the largest as 100, and is null where symmetry forbids the line. Brackets give the direction of the field that is absorbed. Only the main shares of the kinetic energy are given.", "The remaining notes are on the crystal's structure and ground state.", "r²SCAN can choose the wrong magnetic order, or give one to a crystal that really has none."], "caution": "Some of these results are doubtful; see the notes after them.", "values": {"infrared_active_lines": 27, "strongest_line_cm-1": null, "as_calculated_for_the_unstable_structure": {"strongest_line_cm-1": 1339, "its_intensity_km_per_mol": 7193, "total_intensity_km_per_mol": 15585, "highest_polar_longitudinal_frequency_cm-1": 1626, "lines": [{"frequency_cm-1": -50, "symmetry": "Bg", "relative_intensity": null, "raman_active": true, "kinetic_energy": "O 72%, Ag 20%", "motion": "turns CO₃ groups"}, {"frequency_cm-1": 55, "symmetry": "Bu (⊥ b)", "relative_intensity": 3, "raman_active": false, "kinetic_energy": "O 70%, Ca 24%", "motion": "turns CO₃ groups"}, {"frequency_cm-1": 64, "symmetry": "Au (∥ b)", "relative_intensity": 0, "raman_active": false, "kinetic_energy": "O 44%, Ag 31%, Ca 22%"}, {"frequency_cm-1": 88, "symmetry": "Bg", "relative_intensity": null, "raman_active": true, "kinetic_energy": "Ag 51%, O 30%, Ca 16%"}, {"frequency_cm-1": 93, "symmetry": "Ag", "relative_intensity": null, "raman_active": true, "kinetic_energy": "Ag 79%, O 19%"}, {"frequency_cm-1": 97, "symmetry": "Bu (⊥ b)", "relative_intensity": 0, "raman_active": false, "kinetic_energy": "O 48%, Ag 41%"}, {"frequency_cm-1": 109, "symmetry": "Ag", "relative_intensity": null, "raman_active": true, "kinetic_energy": "O 48%, Ca 43%"}, {"frequency_cm-1": 122, "symmetry": "Bg", "relative_intensity": null, "raman_active": true, "kinetic_energy": "Ag 53%, O 36%"}, {"frequency_cm-1": 126, "symmetry": "Ag", "relative_intensity": null, "raman_active": true, "kinetic_energy": "O 75%, Ag 19%"}, {"frequency_cm-1": 132, "symmetry": "Bg", "relative_intensity": null, "raman_active": true, "kinetic_energy": "O 40%, Ag 25%, Ca 25%"}, {"frequency_cm-1": 136, "symmetry": "Au (∥ b)", "relative_intensity": 0, "raman_active": false, "kinetic_energy": "O 70%", "motion": "shifts CO₃ groups"}, {"frequency_cm-1": 141, "symmetry": "Bg", "relative_intensity": null, "raman_active": true, "kinetic_energy": "O 62%, Ag 18%"}, {"frequency_cm-1": 141, "symmetry": "Bu (⊥ b)", "relative_intensity": 1, "raman_active": false, "kinetic_energy": "O 73%", "motion": "shifts CO₃ groups"}, {"frequency_cm-1": 168, "symmetry": "Bu (⊥ b)", "relative_intensity": 2, "raman_active": false, "kinetic_energy": "O 54%, Ag 40%"}, {"frequency_cm-1": 170, "symmetry": "Au (∥ b)", "relative_intensity": 1, "raman_active": false, "kinetic_energy": "O 86%", "motion": "turns CO₃ groups"}, {"frequency_cm-1": 172, "symmetry": "Au (∥ b)", "relative_intensity": 3, "raman_active": false, "kinetic_energy": "O 71%", "motion": "shifts CO₃ groups"}, {"frequency_cm-1": 177, "symmetry": "Bu (⊥ b)", "relative_intensity": 0, "raman_active": false, "kinetic_energy": "O 63%, Ca 24%"}, {"frequency_cm-1": 186, "symmetry": "Ag", "relative_intensity": null, "raman_active": true, "kinetic_energy": "O 78%", "motion": "shifts CO₃ groups"}, {"frequency_cm-1": 191, "symmetry": "Bg", "relative_intensity": null, "raman_active": true, "kinetic_energy": "O 92%", "motion": "turns CO₃ groups"}, {"frequency_cm-1": 209, "symmetry": "Ag", "relative_intensity": null, "raman_active": true, "kinetic_energy": "O 77%, Ca 16%"}, {"frequency_cm-1": 224, "symmetry": "Bg", "relative_intensity": null, "raman_active": true, "kinetic_energy": "O 49%, Ca 34%"}, {"frequency_cm-1": 246, "symmetry": "Au (∥ b)", "relative_intensity": 0, "raman_active": false, "kinetic_energy": "O 90%", "motion": "turns CO₃ groups"}, {"frequency_cm-1": 254, "symmetry": "Bu (⊥ b)", "relative_intensity": 2, "raman_active": false, "kinetic_energy": "O 67%, Ag 17%", "motion": "turns CO₃ groups"}, {"frequency_cm-1": 264, "symmetry": "Ag", "relative_intensity": null, "raman_active": true, "kinetic_energy": "O 90%", "motion": "turns CO₃ groups"}, {"frequency_cm-1": 276, "symmetry": "Bg", "relative_intensity": null, "raman_active": true, "kinetic_energy": "O 59%, Ca 20%", "motion": "stretches Ag–O"}, {"frequency_cm-1": 283, "symmetry": "Bu (⊥ b)", "relative_intensity": 6, "raman_active": false, "kinetic_energy": "Ca 51%, O 43%"}, {"frequency_cm-1": 285, "symmetry": "Ag", "relative_intensity": null, "raman_active": true, "kinetic_energy": "O 92%", "motion": "turns CO₃ groups"}, {"frequency_cm-1": 290, "symmetry": "Bg", "relative_intensity": null, "raman_active": true, "kinetic_energy": "O 48%, Ca 45%"}, {"frequency_cm-1": 290, "symmetry": "Au (∥ b)", "relative_intensity": 1, "raman_active": false, "kinetic_energy": "O 57%, Ca 36%"}, {"frequency_cm-1": 314, "symmetry": "Ag", "relative_intensity": null, "raman_active": true, "kinetic_energy": "O 61%, Ca 31%"}, {"frequency_cm-1": 323, "symmetry": "Au (∥ b)", "relative_intensity": 1, "raman_active": false, "kinetic_energy": "O 86%", "motion": "turns CO₃ groups"}, {"frequency_cm-1": 326, "symmetry": "Bg", "relative_intensity": null, "raman_active": true, "kinetic_energy": "O 51%, Ca 34%"}, {"frequency_cm-1": 328, "symmetry": "Bu (⊥ b)", "relative_intensity": 12, "raman_active": false, "kinetic_energy": "O 53%, Ca 35%"}, {"frequency_cm-1": 665, "symmetry": "Bu (⊥ b)", "relative_intensity": 0, "raman_active": false, "kinetic_energy": "O 91%", "motion": "bends CO₃ groups"}, {"frequency_cm-1": 677, "symmetry": "Bg", "relative_intensity": null, "raman_active": true, "kinetic_energy": "O 91%", "motion": "bends CO₃ groups"}, {"frequency_cm-1": 678, "symmetry": "Au (∥ b)", "relative_intensity": 0, "raman_active": false, "kinetic_energy": "O 92%", "motion": "bends CO₃ groups"}, {"frequency_cm-1": 683, "symmetry": "Ag", "relative_intensity": null, "raman_active": true, "kinetic_energy": "O 90%", "motion": "bends CO₃ groups"}, {"frequency_cm-1": 696, "symmetry": "Bu (⊥ b)", "relative_intensity": 4, "raman_active": false, "kinetic_energy": "O 89%", "motion": "bends CO₃ groups"}, {"frequency_cm-1": 698, "symmetry": "Au (∥ b)", "relative_intensity": 0, "raman_active": false, "kinetic_energy": "O 90%", "motion": "bends CO₃ groups"}, {"frequency_cm-1": 699, "symmetry": "Ag", "relative_intensity": null, "raman_active": true, "kinetic_energy": "O 90%", "motion": "bends CO₃ groups"}, {"frequency_cm-1": 702, "symmetry": "Bg", "relative_intensity": null, "raman_active": true, "kinetic_energy": "O 89%", "motion": "bends CO₃ groups"}, {"frequency_cm-1": 833, "symmetry": "Bu (⊥ b)", "relative_intensity": 1, "raman_active": false, "kinetic_energy": "C 78%, O 21%", "motion": "bends CO₃ groups"}, {"frequency_cm-1": 836, "symmetry": "Bg", "relative_intensity": null, "raman_active": true, "kinetic_energy": "C 77%, O 23%", "motion": "bends CO₃ groups"}, {"frequency_cm-1": 837, "symmetry": "Au (∥ b)", "relative_intensity": 0, "raman_active": false, "kinetic_energy": "C 77%, O 23%", "motion": "bends CO₃ groups"}, {"frequency_cm-1": 841, "symmetry": "Ag", "relative_intensity": null, "raman_active": true, "kinetic_energy": "C 77%, O 23%", "motion": "bends CO₃ groups"}, {"frequency_cm-1": 1085, "symmetry": "Bu (⊥ b)", "relative_intensity": 5, "raman_active": false, "kinetic_energy": "O 99%", "motion": "stretches C–O symmetrically"}, {"frequency_cm-1": 1085, "symmetry": "Au (∥ b)", "relative_intensity": 0, "raman_active": false, "kinetic_energy": "O 99%", "motion": "stretches C–O symmetrically"}, {"frequency_cm-1": 1095, "symmetry": "Bg", "relative_intensity": null, "raman_active": true, "kinetic_energy": "O 100%", "motion": "stretches C–O symmetrically"}, {"frequency_cm-1": 1097, "symmetry": "Ag", "relative_intensity": null, "raman_active": true, "kinetic_energy": "O 99%", "motion": "stretches C–O symmetrically"}, {"frequency_cm-1": 1339, "symmetry": "Bu (⊥ b)", "relative_intensity": 100, "raman_active": false, "kinetic_energy": "C 72%, O 28%", "motion": "stretches C–O antisymmetrically"}, {"frequency_cm-1": 1364, "symmetry": "Bg", "relative_intensity": null, "raman_active": true, "kinetic_energy": "C 72%, O 28%", "motion": "stretches C–O antisymmetrically"}, {"frequency_cm-1": 1376, "symmetry": "Au (∥ b)", "relative_intensity": 34, "raman_active": false, "kinetic_energy": "C 73%, O 27%", "motion": "stretches C–O antisymmetrically"}, {"frequency_cm-1": 1415, "symmetry": "Ag", "relative_intensity": null, "raman_active": true, "kinetic_energy": "C 72%, O 28%", "motion": "stretches C–O antisymmetrically"}, {"frequency_cm-1": 1444, "symmetry": "Bu (⊥ b)", "relative_intensity": 1, "raman_active": false, "kinetic_energy": "C 71%, O 29%", "motion": "stretches C–O antisymmetrically"}, {"frequency_cm-1": 1459, "symmetry": "Bg", "relative_intensity": null, "raman_active": true, "kinetic_energy": "C 70%, O 29%", "motion": "stretches C–O antisymmetrically"}, {"frequency_cm-1": 1473, "symmetry": "Au (∥ b)", "relative_intensity": 36, "raman_active": false, "kinetic_energy": "C 71%, O 29%", "motion": "stretches C–O antisymmetrically"}, {"frequency_cm-1": 1494, "symmetry": "Ag", "relative_intensity": null, "raman_active": true, "kinetic_energy": "C 71%, O 29%", "motion": "stretches C–O antisymmetrically"}]}}, "structure": {"cell": {"a": 7.992, "b": 10.203, "c": 6.332, "beta": 107.69}, "sites": [["Ag", "4e", 0, 0.1122, 0.25], ["Ca", "4e", 0, 0.5944, 0.25], ["C", "8f", 0.2464, 0.1504, 0.7335], ["O", "8f", 0.1263, 0.4089, 0.1277], ["O", "8f", 0.1287, 0.0783, 0.5974], ["O", "8f", 0.2335, 0.2751, 0.7286]], "relaxed_in": "r²SCAN", "starting_structure": "a calculated one from the Alexandria database"}, "ground_state": {"method": "r²SCAN", "program": "dft", "energy_above_hull_meV_per_atom": 35, "magnetic_order": "antiferromagnetic"}, "notes_on_the_results": {"notes": ["No line or strength counts as a value, since the structure is unstable.", "The Born charges, as means over directions and each element's atoms, are 2.72 for Ag, 2.87 for Ca, 2.84 for C and −1.88 for O. A line's dipole needn't follow from the mean Born charges, since their principal values run from 1.82 to 4.38 for Ag, from 2.35 to 3.76 for Ca, from 0.09 to 6.10 for C and from −4.16 to −0.36 for O.", "An imaginary frequency means that in r²SCAN the crystal would distort along that vibration. Moving the atoms along the vibration at 50i cm⁻¹ would lower the space group to P-1.", "The remaining notes are on the crystal's structure and ground state.", "Without a U, the gap in r²SCAN of a compound with moments on an open d shell can be several times too narrow."]}, "run_times": {"this_property": ["r²SCAN finite-difference Γ-point phonons with their ground state (40 atoms, 90 k-points, spin-polarised): 1.7 h on 16 vCPUs (AMD EPYC).", "r²SCAN single point with Berry-phase polarisation, 31 runs (40 atoms, 120 k-points, spin-polarised): 27 s to 2.1 min each on 16 vCPUs (AMD EPYC), summing to 51 min.", "HSE06 single point (40 atoms, 20 k-points, spin-polarised): 79 s on 16 vCPUs (AMD EPYC).", "HSE06 DFPT permittivity and Born charges with their ground state (40 atoms, 20 k-points, further k-points of its own for the field's response, spin-polarised): 11 min on 32 vCPUs (AMD EPYC).", "Together these used 47 vCPU-hours."]}}